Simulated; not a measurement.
{"formula": "AcAs2O6Cl", "space_group": "C2/c", "property": "orbital make-up of the electronic states", "method": {"name": "r²SCAN, with Löwdin's projections of the states", "program": "our DFT code", "known_error": "In our tests on 61 crystals, our DFT code and VASP agreed within 0.05 eV on a centre and 1 point on a share nine times in ten, but another choice of orbitals often changes a share by 10 to 60% of itself, and typically moves a centre by 0.1 eV, or by 0.3 for an early metal's d and 0.7 for a metal's p."}, "notes": ["Our DFT code projects the states on free atoms' orbitals, made orthogonal by Löwdin's method, and our own script averages over energy, so counts and shares are approximate.", "A shell's centre is the mean energy of the middle 80% of its filled states, over all its element's atoms, and its marks are the means around their 10% and 90% points. Its count includes its share of the bonds, so a formally empty shell has one too.", "What a shell has below the lowest energy that is counted, as in the 2s bands of N, O and F, is left out, so its count can be short.", "Energies are from the valence-band top, and states are counted down to −12 eV, or −17 for As 4s. A shell may have gaps between its marks, so its centre is a mean and needn't be a level. Weight in a distant band can pull a mark far out, and the centre too.", "The shares of the highest filled and the lowest empty state are means over any states that are degenerate with them. Those within 0.3 eV can differ, since a flatter band nearby can outweigh that state.", "The rest of the states lies in shells that aren't named, such as most elements' outer s, or in no orbital, as between the atoms. Most metals' empty p shells aren't projected on, so their neighbours' counts and shares take in part of that weight.", "The d shell of Ac is wide enough to take in part of the neighbours' states, so its weight in the filled states can be too high.", "The f shell of Ac is empty in the free atom, so its count is mixed in from other states, and its weight in the filled states depends much on the projection.", "The values leave out spin–orbit coupling.", "The remaining notes are on the crystal's structure and ground state.", "The gap in r²SCAN is typically 20 to 30% too narrow, by our tests."], "values": {"filled_shells": {"Ac 6d": {"electrons_per_atom": 1.1, "centre_eV": -2.35, "lower_mark_eV": -6.0, "upper_mark_eV": -0.7}, "Ac 5f": {"electrons_per_atom": 0.4, "centre_eV": -1.6, "lower_mark_eV": -4.9, "upper_mark_eV": -0.4}, "As 4s": {"electrons_per_atom": 0.5, "centre_eV": -8.68, "lower_mark_eV": -11.3, "upper_mark_eV": -5.4}, "As 4p": {"electrons_per_atom": 1.2, "centre_eV": -4.82, "lower_mark_eV": -8.6, "upper_mark_eV": -2.1}, "O 2p": {"electrons_per_atom": 4.9, "centre_eV": -2.29, "lower_mark_eV": -6.2, "upper_mark_eV": -0.6}, "Cl 3p": {"electrons_per_atom": 5.3, "centre_eV": -0.87, "lower_mark_eV": -2.1, "upper_mark_eV": -0.2}}, "shares_within_0.3_eV_of_the_valence_band_top_percent": {"Cl 3p": 61, "O 2p": 34, "Ac 6d": 1, "Ac 5f": 1, "the rest": 2}, "shares_within_0.3_eV_of_the_conduction_band_bottom_percent": {"As 4s": 33, "O 2p": 27, "As 4p": 5, "Ac 6d": 3, "Ac 5f": 1, "the rest": 30}, "shares_of_the_highest_filled_state_percent": {"O 2p": 47, "Cl 3p": 45, "Ac 6d": 4, "Ac 5f": 1, "the rest": 3}, "shares_of_the_lowest_empty_state_percent": {"As 4s": 31, "O 2p": 24, "As 4p": 4, "Ac 6d": 2, "the rest": 38}}, "structure": {"cell": {"a": 12.834, "b": 11.954, "c": 5.068, "beta": 103.04}, "sites": [["Ac", "4e", 0, 0.1958, 0.25], ["As", "8f", 0.195, 0.4166, 0.6817], ["O", "8f", 0.0848, 0.3473, 0.5569], ["O", "8f", 0.1896, 0.4535, 1.0162], ["O", "8f", 0.1901, 0.1448, 0.3057], ["Cl", "4e", 0, 0.9201, 0.25]], "relaxed_in": "r²SCAN", "starting_structure": "a calculated one from the Alexandria database"}, "ground_state": {"method": "r²SCAN", "program": "our DFT code", "energy_above_hull_meV_per_atom": 61, "magnetic_order": "none"}, "run_times": {"this_property": ["Our DFT code, r²SCAN single point with density of states (20 atoms, 45 k-points, 539-point k-mesh for the density of states): 89 s on 16 vCPUs (Intel Xeon)."]}}